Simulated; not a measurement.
{"material": "amorphous SiO₂/largely crystalline HfO₂ with an oxide layer of Mo", "family": "dipole layers between amorphous silica and largely crystalline hafnia", "design": {"dopant": "Mo", "codopant": null, "share": 50}, "added_cations_1e14_per_cm2": {"Mo": 7.26}, "method": "Learned potentials made this structure. NEP89 quenched the two films, and PET-MAD relaxed them, and then, with every mass set to 25 u, melted the middle of the stack at 5000 K, held it at 3200 K for 4.5 ps, cooled it to 1400 K in 9 ps and then to 100 K, and relaxed it. r²SCAN at 500 eV (PAW, Γ point, dipole correction) then relaxed it for up to 12 steps, towards 0.12 eV/Å. Atoms tagged 0 stayed where the potentials put them, and those tagged 2 moved as one body. The undoped stacks' and crystalline oxides' values were calculated beforehand in the DFT code, with the same PAW files. A threshold shift is the vacuum step of a blank, which is the same stack with a layer of HfO₂, less this stack's.", "check_against_measurements": "This method missed its check: for six elements, differences between mean shifts were 0.32 V off, where 0.25 was allowed and predicting no change gives 0.44. That supports a large change's direction, and not its size. The other quantities are unchecked. No measured shift was compared for Mo.", "limits": "There is no silicon channel, gate metal or fixed charge, and the layer was put at the interface by hand. The potentials have no explicit long-range electrostatics. PET-MAD's energies favour large dipoles more than r²SCAN's do, so it probably exaggerates differences between layers. The slab's free faces can set its gap. The melt's height is fixed by an assumed volume for each oxide, which the added thickness mostly repeats.", "note": "This is one small glass. Its step scatters from glass to glass by 0.6 to 1.2 V, depending on the layer, so only the mean of many is a prediction. A state's shares are as the DFT code divides it among the atoms, and another division would give other shares.", "zero_of_the_shifts": "The blank only adds HfO₂ to HfO₂, which should shift nothing, yet its vacuum step lies 0.26 ± 0.05 V from that of the stack with no layer, for an unknown cause. So the zero of these shifts is unsure by about that much, and those from the blank were mostly more negative than the measured ones. This layer's mean shift is negative from the blank and positive from the stack with no layer, so the calculation doesn't show which way it moves a threshold.", "threshold_shift_of_all_cells_V": {"mean": -0.252, "standard_error": 0.083, "cells": 124, "mean_from_the_stack_with_no_layer": 0.008}, "r2SCAN": {"vacuum_step_hafnia_less_silica_eV": -2.395, "slab_gap_eV": 2.66, "highest_filled_state_shares": {"Si": 0.01, "O": 0.97, "Hf": 0.0, "Mo": 0.02}, "lowest_empty_state_shares": {"Si": 0.0, "O": 0.4, "Hf": 0.04, "Mo": 0.56}, "threshold_shift_V": 0.463, "largest_force_left_eV_per_angstrom": 1.49, "dopants": {"Mo": {"effective_coordination_number": 3.83, "oxygen_bond_angstrom": 1.776, "share_of_its_oxygens_on_Si": 0.1, "share_of_its_oxygens_on_Hf": 0.57}}, "Si_O_Si_bridges": 46, "oxygens_on_one_Si": 4, "O_O_bonds": 0}, "structure_from_the_learned_potentials": {"cell_angstrom": [10.5, 10.5, 31.0], "elements": "Si O O O O Si Si O O O Si O Si O O Si Si O Si Si O O O O O O O Si O O Si O O O O O O O Si O Si Si O O Si O Si O O O O Si O O O O Si O O O Si O O Si O O Si O O Si Si Si O Hf Hf O O O O O O O O Hf O Hf O O O O O Hf O Hf O Hf O O O O O Hf Hf O O Hf Hf O O O O O Hf Hf O O O O Hf Hf O O O O Hf Hf O O O O Hf Hf O O Hf Hf O Hf Hf O O O Hf O O O O O O O O O Mo O O O O O Mo Mo O O O O Mo O Mo O Mo O O O O Mo O Mo", "tags": "00000101101101110010101010110010110000110110010101101101111000011010010022122212111111222121212112212111221211122211112212211211122222211221221111111111111111111111111111111111", "positions_angstrom": [[2.89, 8.423, 5.872], [7.888, 6.806, 6.22], [8.286, 2.009, 7.198], [9.665, 8.575, 5.724], [4.387, 8.602, 5.297], [0.154, 4.844, 13.826], [6.776, 9.222, 8.754], [4.088, 3.722, 9.832], [3.766, 3.238, 14.409], [8.072, 8.752, 7.89], [8.664, 9.751, 11.91], [10.142, 6.398, 10.553], [1.938, 3.24, 6.939], [7.032, 0.075, 9.555], [10.1, 1.636, 11.279], [8.929, 5.485, 10.023], [1.843, 8.073, 8.413], [3.144, 2.26, 6.459], [6.79, 7.398, 11.095], [1.388, 6.0, 6.414], [5.937, 2.143, 10.652], [4.971, 0.527, 5.707], [1.047, 8.001, 11.779], [1.742, 9.541, 5.515], [9.37, 3.979, 10.449], [8.966, 5.626, 8.408], [7.526, 5.97, 10.746], [10.412, 3.186, 11.428], [0.643, 9.047, 7.872], [0.4, 2.81, 6.635], [0.03, 0.566, 10.163], [2.182, 4.626, 6.176], [3.232, 9.148, 12.241], [10.102, 3.588, 12.966], [7.006, 9.18, 5.462], [5.868, 2.868, 6.151], [1.496, 6.551, 7.945], [10.315, 5.756, 6.116], [2.066, 9.084, 11.161], [6.315, 7.994, 9.672], [8.16, 8.385, 6.295], [6.464, 0.66, 10.962], [7.691, 0.558, 11.993], [10.125, 0.452, 6.244], [8.85, 5.644, 6.785], [1.502, 3.313, 11.033], [0.329, 9.528, 6.334], [2.492, 8.264, 9.836], [4.987, 1.571, 8.21], [9.565, 9.82, 10.555], [2.198, 5.642, 10.447], [9.874, 1.693, 7.216], [1.513, 0.003, 10.576], [5.33, 10.191, 11.527], [2.157, 7.042, 5.437], [5.481, 7.567, 12.071], [4.817, 9.025, 12.54], [1.106, 4.365, 15.034], [7.902, 8.344, 11.771], [5.635, 9.435, 7.627], [4.702, 1.822, 6.618], [6.578, 3.609, 8.513], [3.113, 8.473, 7.489], [1.04, 6.43, 11.357], [9.309, 9.719, 13.395], [1.97, 3.516, 8.524], [2.477, 4.084, 9.967], [10.328, 1.296, 8.701], [8.047, 4.34, 6.321], [5.35, 2.801, 9.295], [7.188, 3.207, 7.043], [5.518, 9.542, 6.013], [3.534, 2.054, 23.876], [0.033, 0.584, 25.269], [3.57, 7.952, 21.044], [7.03, 2.054, 23.88], [5.279, 4.541, 25.646], [5.285, 6.983, 25.696], [4.634, 6.183, 21.625], [5.286, 9.791, 25.642], [5.983, 9.143, 17.817], [9.181, 1.036, 17.352], [8.824, 8.679, 22.143], [5.387, 0.403, 19.12], [7.129, 10.408, 15.326], [0.093, 9.415, 21.404], [0.031, 4.582, 23.689], [0.028, 7.305, 23.883], [0.039, 9.833, 23.684], [1.456, 0.541, 21.572], [1.786, 9.788, 25.64], [4.125, 3.134, 18.349], [3.531, 4.583, 23.69], [3.436, 4.543, 21.55], [0.032, 2.057, 23.882], [6.874, 2.857, 20.979], [1.762, 7.945, 14.444], [3.532, 7.303, 23.886], [8.78, 4.542, 25.644], [2.205, 7.621, 19.587], [7.036, 7.301, 23.877], [0.026, 2.214, 21.439], [7.934, 8.439, 18.534], [10.498, 7.16, 20.656], [1.786, 1.73, 25.692], [3.534, 0.584, 25.267], [5.092, 9.805, 16.046], [8.778, 6.986, 25.703], [8.767, 5.991, 22.264], [3.372, 4.364, 19.628], [9.333, 0.555, 21.391], [3.538, 9.828, 23.685], [7.032, 5.835, 25.273], [8.78, 3.172, 24.171], [1.021, 5.696, 12.784], [1.148, 5.461, 18.208], [0.377, 1.712, 19.466], [1.994, 2.959, 22.021], [7.031, 0.586, 25.271], [8.781, 8.421, 24.168], [4.94, 3.135, 21.988], [1.779, 4.538, 25.644], [8.786, 9.794, 25.636], [4.365, 7.697, 16.344], [7.139, 9.665, 21.537], [1.781, 8.419, 24.168], [7.025, 6.812, 17.278], [9.858, 9.502, 19.398], [1.894, 8.508, 22.061], [5.28, 1.735, 25.699], [5.281, 3.174, 24.171], [5.285, 8.42, 24.169], [1.776, 6.98, 25.698], [7.032, 9.831, 23.688], [0.027, 5.834, 25.274], [6.751, 6.369, 21.692], [1.803, 5.778, 22.034], [1.783, 3.172, 24.169], [3.529, 5.833, 25.276], [0.058, 9.96, 15.437], [8.78, 1.734, 25.698], [7.033, 4.579, 23.689], [3.388, 1.066, 21.569], [7.25, 7.766, 20.335], [5.972, 0.842, 21.301], [2.682, 2.751, 17.02], [6.641, 5.127, 14.942], [1.183, 8.06, 17.166], [6.795, 4.785, 20.618], [4.784, 5.008, 17.392], [7.438, 10.284, 19.484], [9.427, 6.997, 18.386], [5.174, 6.722, 17.569], [3.588, 1.659, 19.738], [3.039, 10.032, 15.947], [4.87, 0.929, 17.266], [5.892, 2.446, 19.148], [1.625, 1.548, 14.546], [8.546, 9.395, 15.111], [9.314, 0.919, 19.025], [5.558, 8.452, 22.068], [5.079, 9.333, 14.087], [9.424, 5.696, 14.456], [4.688, 7.174, 19.17], [2.319, 2.934, 15.234], [8.699, 2.981, 22.112], [0.728, 7.016, 18.637], [4.01, 9.821, 20.424], [10.472, 5.7, 21.736], [8.346, 2.298, 19.638], [7.886, 7.798, 14.821], [10.436, 4.303, 20.714], [8.843, 9.024, 16.842], [7.999, 5.766, 15.689], [8.506, 4.589, 16.779], [1.56, 9.066, 15.67]]}, "structure_after_r2SCAN": {"cell_angstrom": [10.5, 10.5, 31.0], "elements": "Si O O O O Si Si O O O Si O Si O O Si Si O Si Si O O O O O O O Si O O Si O O O O O O O Si O Si Si O O Si O Si O O O O Si O O O O Si O O O Si O O Si O O Si O O Si Si Si O Hf Hf O O O O O O O O Hf O Hf O O O O O Hf O Hf O Hf O O O O O Hf Hf O O Hf Hf O O O O O Hf Hf O O O O Hf Hf O O O O Hf Hf O O O O Hf Hf O O Hf Hf O Hf Hf O O O Hf O O O O O O O O O Mo O O O O O Mo Mo O O O O Mo O Mo O Mo O O O O Mo O Mo", "tags": "00000101101101110010101010110010110000110110010101101101111000011010010022122212111111222121212112212111221211122211112212211211122222211221221111111111111111111111111111111111", "positions_angstrom": [[2.89, 8.423, 5.872], [7.888, 6.806, 6.22], [8.286, 2.009, 7.198], [9.665, 8.575, 5.724], [4.387, 8.602, 5.297], [0.77, 4.369, 13.843], [6.776, 9.222, 8.754], [4.12, 3.682, 9.837], [4.788, 2.531, 13.887], [8.072, 8.752, 7.89], [8.742, 9.7, 11.868], [10.23, 6.353, 10.591], [1.938, 3.24, 6.939], [7.071, 0.066, 9.557], [10.116, 1.554, 11.233], [9.006, 5.464, 10.026], [1.843, 8.073, 8.413], [3.144, 2.26, 6.459], [6.831, 7.358, 11.058], [1.388, 6.0, 6.414], [5.985, 2.114, 10.653], [4.971, 0.527, 5.707], [1.166, 7.908, 11.889], [1.742, 9.541, 5.515], [9.429, 3.958, 10.503], [8.966, 5.626, 8.408], [7.603, 5.952, 10.733], [10.478, 3.09, 11.402], [0.643, 9.047, 7.872], [0.4, 2.81, 6.635], [0.044, 0.49, 10.113], [2.182, 4.626, 6.176], [3.309, 9.166, 12.216], [10.343, 3.363, 13.008], [7.006, 9.18, 5.462], [5.868, 2.868, 6.151], [1.496, 6.551, 7.945], [10.315, 5.756, 6.116], [2.096, 9.033, 11.186], [6.347, 7.971, 9.65], [8.16, 8.385, 6.295], [6.545, 0.646, 10.98], [7.784, 0.511, 12.007], [10.125, 0.452, 6.244], [8.85, 5.644, 6.785], [1.566, 3.227, 11.012], [0.329, 9.528, 6.334], [2.473, 8.204, 9.852], [4.987, 1.571, 8.21], [9.574, 9.74, 10.465], [2.261, 5.579, 10.488], [9.874, 1.693, 7.216], [1.516, -0.067, 10.576], [5.422, 10.15, 11.516], [2.157, 7.042, 5.437], [5.488, 7.478, 11.986], [4.896, 8.949, 12.465], [2.063, 3.693, 14.491], [7.891, 8.336, 11.783], [5.635, 9.435, 7.627], [4.702, 1.822, 6.618], [6.578, 3.609, 8.513], [3.113, 8.473, 7.489], [1.117, 6.347, 11.419], [9.61, 9.606, 13.238], [1.97, 3.516, 8.524], [2.522, 4.041, 9.958], [10.328, 1.296, 8.701], [8.047, 4.34, 6.321], [5.384, 2.773, 9.301], [7.188, 3.207, 7.043], [5.518, 9.542, 6.013], [4.606, 1.042, 23.677], [1.105, -0.428, 25.07], [4.652, 7.059, 20.867], [8.101, 1.042, 23.682], [6.35, 3.529, 25.447], [6.356, 5.97, 25.498], [5.704, 5.239, 21.38], [6.357, 8.779, 25.443], [6.732, 8.166, 17.752], [10.261, 0.078, 17.107], [9.904, 7.665, 21.926], [6.388, -0.543, 18.99], [7.653, 9.279, 15.229], [1.236, 8.339, 21.081], [1.102, 3.57, 23.49], [1.1, 6.293, 23.685], [1.11, 8.821, 23.486], [2.516, -0.485, 21.398], [2.858, 8.776, 25.441], [5.164, 2.166, 18.122], [4.603, 3.57, 23.491], [4.525, 3.589, 21.34], [1.103, 1.044, 23.684], [7.933, 1.903, 20.75], [3.074, 7.143, 14.172], [4.604, 6.291, 23.687], [9.851, 3.529, 25.445], [2.718, 7.464, 19.463], [8.108, 6.289, 23.678], [1.086, 1.16, 21.226], [8.907, 7.511, 18.27], [11.448, 6.135, 20.496], [2.858, 0.718, 25.493], [4.606, -0.428, 25.068], [5.725, 9.013, 15.915], [9.849, 5.974, 25.505], [9.824, 4.938, 22.121], [4.456, 3.394, 19.428], [10.411, -0.518, 21.11], [4.61, 8.816, 23.486], [8.104, 4.823, 25.074], [9.852, 2.159, 23.972], [1.114, 5.593, 12.849], [2.34, 4.868, 18.376], [1.443, 0.632, 19.251], [3.08, 1.937, 21.817], [8.102, -0.426, 25.072], [9.853, 7.409, 23.97], [6.001, 2.154, 21.796], [2.851, 3.526, 25.446], [9.857, 8.782, 25.438], [5.244, 6.844, 16.078], [8.266, 8.691, 21.318], [2.853, 7.407, 23.969], [7.903, 5.922, 17.232], [10.815, 8.465, 19.079], [2.949, 7.453, 21.915], [6.351, 0.722, 25.5], [6.352, 2.162, 23.972], [6.356, 7.407, 23.971], [2.847, 5.968, 25.499], [8.104, 8.819, 23.489], [1.099, 4.822, 25.075], [7.844, 5.408, 21.497], [2.857, 4.752, 21.811], [2.854, 2.16, 23.97], [4.6, 4.821, 25.077], [0.827, 8.701, 14.797], [9.851, 0.722, 25.499], [8.105, 3.567, 23.49], [4.426, 0.164, 21.422], [8.234, 6.826, 20.118], [7.086, -0.111, 21.093], [3.915, 2.251, 16.567], [7.735, 4.19, 14.972], [1.991, 6.954, 16.75], [7.878, 3.839, 20.413], [5.787, 4.31, 17.282], [8.456, 9.341, 19.231], [10.336, 5.997, 18.182], [5.991, 6.034, 17.445], [4.631, 0.743, 19.582], [3.633, 9.143, 16.069], [5.698, 0.081, 17.192], [6.952, 1.517, 18.948], [2.757, 0.846, 14.376], [9.238, 8.564, 14.77], [10.352, -0.088, 18.779], [6.594, 7.501, 21.876], [5.298, 9.178, 14.006], [10.433, 4.932, 15.123], [5.125, 6.354, 18.964], [3.386, 2.366, 14.804], [9.768, 1.918, 21.906], [1.62, 6.356, 18.458], [5.064, 8.917, 20.317], [11.52, 4.663, 21.53], [9.416, 1.302, 19.413], [8.838, 7.028, 14.205], [11.482, 3.261, 20.517], [9.603, 8.084, 16.525], [8.899, 4.62, 16.094], [9.125, 3.232, 17.024], [2.406, 8.086, 15.363]]}, "run_times": ["melt and quench of 2 cells with the learned potential PET-MAD, 64 runs (176 atoms): 2,245 to 7,920 s each on 4 vCPUs (AMD EPYC, Intel Xeon).", "r²SCAN relaxation, 128 runs (176 atoms): 134 to 1,519 s each on 16 vCPUs (AMD EPYC, Intel Xeon).", "HSE06 single point, 4 runs (176 atoms): 613 to 1,022 s each on 16 vCPUs (AMD EPYC, Intel Xeon)."]}